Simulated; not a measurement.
{"formula": "Lu1.5Ho0.5Ge2O7", "space_group": "P4_12_12", "property": "random alloy", "of": {"alloy": "(Lu1-xHox)2Ge2O7", "x": 0.25}, "method": {"name": "r²SCAN on a special quasirandom cell of 88 atoms, at 0 K and without the entropy of mixing; the gap is HSE06's without spin–orbit coupling, self-consistent on one k-point, plus what a dense mesh adds in the end members, and with degenerate band edges averaged", "program": "Our DFT code, and icet 4.0 for the arrangement", "known_error": "In our tests on crystals other than halides to which it gave 4 to 6 eV, HSE06 missed 14 measured band gaps by 0.4 eV on average, nearly always too narrow, and 28 edges of absorption by as much, either way."}, "notes": ["Real 4f levels can lie within the gap, and absorb light below it.", "In our tests two codes' mixing energies differed by up to 1.3 meV per atom, which here would be 0.04 eV in the interaction parameter.", "Holding 4f in the core leaves false steps in volume: in our tests on insulators it was about 2% too large with Pr or Nd and 1 to 2% too small with Dy to Tm, against about 0.5% too large with La, Y or Lu. So the end members' difference in size, and the mixing energy that comes from it, can be far off where that difference is small.", "The cell holds only 4 Ho atoms, so it is a rough stand-in for a random alloy, above all for the bowing.", "The distances are means over each shared site's 7 nearest atoms.", "Ho is calculated as trivalent, with its 4f electrons held in the core, so their moment and levels are left out. Its PAW file is pslibrary's, regenerated with an added f projector that was set by agreement with VASP.", "Holding 4f in the core leaves false steps in formation energy from one lanthanide to the next. In our tests against measurement, and relative to La₂O₃, the sesquioxides in plain r²SCAN are bound too weakly by 0.4 eV for each Pr, 0.25 for Nd and 0.1 for Sm, and too strongly by up to 0.1 for Tb to Er and 0.2 for Tm. Gd's and Lu's, with 4f in the valence, are 0.15 and 0.2 too weak on that scale. The steps are smaller in alloys. A frozen 4f shell overstates the lanthanides' contraction. In our r²SCAN tests against measured cells, insulators' volumes were typically 2% too large with Pr or Nd and 1 to 2% too small with Dy to Tm, against 0.5% too large with Y, La or Lu."], "caution": "Some of these results are doubtful; see the notes after them.", "structure": {"cell": {"a": 6.738, "c": 12.265}, "sites": [[{"Lu": 0.75, "Ho": 0.25}, "8b", 0.1268, 0.3553, 0.1144], ["Ge", "8b", 0.1008, 0.1502, 0.6319], ["O", "4a", 0.8043, 0.8043, 0], ["O", "8b", 0.0353, 0.0781, 0.8714], ["O", "8b", 0.0644, 0.6623, 0.1792], ["O", "8b", 0.143, 0.3206, 0.294]], "relaxed_in": "r²SCAN", "starting_structure": "one between the relaxed Lu2Ge2O7 and Ho2Ge2O7, both begun in the structure of Lu2Ge2O7, which is a calculated one from the Materials Project"}, "values": {"band_gap_eV": 5.68, "band_gap_with_spin_orbit_eV": null, "gap_type": "direct", "valence_top_at": "Γ", "conduction_bottom_at": "Γ", "bowing_at_this_x_eV": 0.01, "end_members_gaps_in_this_structure_eV": {"Lu2Ge2O7": 5.65, "Ho2Ge2O7": 5.78}, "mixing_energy_meV_per_atom": 0.2, "interaction_parameter_eV_per_shared_site": 0.006, "formation_energy_eV_per_atom": -2.832, "density_g_per_cm3": 7.18, "volume_Å3_per_atom": 12.66, "volume_above_vegards_law_percent": 0.0, "mean_nearest_neighbour_distances_Å": {"Lu–O": 2.29, "Ho–O": 2.31}}, "ground_state": {"method": "r²SCAN", "program": "our DFT code", "energy_above_hull_meV_per_atom": 17}, "notes_on_the_results": {"notes": ["Those differ slightly, which adds to the error of any difference between the runs, and can by itself fail a check.", "The gap with spin–orbit coupling isn't given, since our DFT code can't add it with the PAW data that hold the 4f electrons of Ho in the core.", "Among measured and predicted phases the hull is of Lu2Ge2O7 (Fd-3m) and Ho2Ge2O7 (Fd-3m), and lies 17 meV per atom below the end members in this structure, from which the mixing energy is taken.", "The structure is the supercell's average, in Lu2Ge2O7's symmetry, and the atoms lie up to 0.06 Å from its sites. A learned potential took the relaxation's first steps, and DFT finished it.", "The formation energy is relative to hcp Ho (taken without spin, though weak 5d moments would lower that metal by about 20 meV per atom in r²SCAN with 4f frozen), hcp Lu (ferromagnetic in r²SCAN, unlike the real metal; the moments lower that metal by about 25 meV per Lu atom), diamond Ge and O₂ molecules.", "The Lu₂Ge₂O₇ on the hull lies 18 meV per atom below a measured form, which is in space group P4_12_12 (COD 1563634)."]}, "run_times": {"this_property": ["The learned potential PET-MAD, first guess at the structure, which DFT may not use (44 atoms): 15 s on 4 vCPUs (AMD EPYC).", "Our DFT code, r²SCAN single point (44 atoms, 16 k-points, spin-polarised): 45 s on 4 vCPUs (AMD EPYC).", "Our DFT code, r²SCAN single point (44 atoms, 64 k-points): 24 s on 16 vCPUs (AMD EPYC).", "Our DFT code, r²SCAN relaxation (44 atoms, 16 k-points, 5 steps): 18 s on 16 vCPUs (AMD EPYC).", "Our DFT code, r²SCAN single point with band energies (44 atoms, 16 k-points, bands at 30 k-points): 22 s on 16 vCPUs (AMD EPYC).", "Our DFT code, r²SCAN single point with band energies (44 atoms, 16 k-points, bands at 3 k-points): 31 s on 4 vCPUs (AMD EPYC).", "The learned potential PET-OMat, first guess at the structure, which DFT may not use (44 atoms): 9 s on 4 vCPUs (Intel Xeon).", "Our DFT code, r²SCAN single point, 3 runs (44 atoms, 16 k-points): from 65 s to 72 s on 4 vCPUs (Intel Xeon), summing to 3.5 min.", "Our DFT code, r²SCAN single point (44 atoms, 64 k-points): 34 s on 16 vCPUs (Intel Xeon).", "Our DFT code, r²SCAN relaxation, 2 runs: 13 s (44 atoms, 16 k-points, 6 steps) and 67 s (88 atoms, 2×2×2 k-mesh, 5 steps) on 16 vCPUs (Intel Xeon).", "Our DFT code, r²SCAN single point with band energies (44 atoms, 16 k-points, bands at 30 k-points): 53 s on 16 vCPUs (Intel Xeon).", "Our DFT code, r²SCAN single point with band energies, 2 runs: 49 s (44 atoms, 16 k-points, bands at 3 k-points) and 50 s (88 atoms, 1 k-point, bands at 1 k-point) on 4 vCPUs (Intel Xeon).", "The learned potential PET-OMat, relaxations of the shaken end members, with the choice of their supercell (88 atoms): 38 s on 4 vCPUs (Intel Xeon).", "Our DFT code, HSE06 single point with band energies, 2 runs (44 atoms, bands at 1 k-point): 30 s (2 k-points) and 43 s (8 k-points) on 16 vCPUs.", "Our DFT code, HSE06 single point with band energies, 2 runs (44 atoms, bands at 1 k-point): 2.1 min (2 k-points) and 3.3 min (8 k-points) on 16 vCPUs.", "icet and the learned potential PET-OMat, search for a special quasirandom structure, and its relaxation to start DFT from (88 atoms): 35 s on 4 vCPUs (Intel Xeon).", "Our DFT code, HSE06 single point with unfolded bands (88 atoms, 1 k-point, bands at 1 k-point): 7.7 min on 16 vCPUs (AMD EPYC).", "Together these used 5.4 vCPU-hours.", "Its runs, timed or not, include those on its pure end members."]}}